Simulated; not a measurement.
{"formula": "V3S4", "space_group": "C2/m", "property": "Raman spectrum", "method": {"name": "harmonic modes at Γ, from force constants by displacements in r²SCAN", "program": "The DFT code, with our own scripts for the modes and their symmetries", "known_error": "In our tests on 8 metals, half of 23 measured Raman lines were met within 2.1%, but three were 13 to 15% off."}, "notes": ["The lines' areas aren't calculated.", "The magnetic order has less symmetry than the atoms, and the modes are averaged over its domains, so any splitting that it causes is left out.", "Scattering by magnons is left out.", "The k-points can move a metal's low modes far: in our tests a denser mesh raised one by half in one metal, and made a large imaginary one real in another.", "The remaining notes are on the crystal's structure and ground state.", "r²SCAN can give a metal moments that are too large, or that the real one lacks, and can choose the wrong order.", "r²SCAN's large moments on V made several metals' volumes over 5% too large in our tests."], "caution": "Some of these results are doubtful; see the notes after them.", "values": {"lines_allowed_by_symmetry": 9, "strongest_line_cm-1": null, "strongest_line_percent_of_area": null, "strongest_line_efficiency_1e-9_per_cm_per_sr": null, "total_efficiency_1e-9_per_cm_per_sr": null, "lines": [{"frequency_cm-1": 164, "symmetry": "Bg", "kinetic_energy_and_motion": "V 62%, S 38%"}, {"frequency_cm-1": 194, "symmetry": "Ag", "kinetic_energy_and_motion": "V 52%, S 48%"}, {"frequency_cm-1": 209, "symmetry": "Ag", "kinetic_energy_and_motion": "V 76%, S 24%"}, {"frequency_cm-1": 273, "symmetry": "Ag", "kinetic_energy_and_motion": "S 73%, V 27%"}, {"frequency_cm-1": 276, "symmetry": "Bg", "kinetic_energy_and_motion": "S 100%"}, {"frequency_cm-1": 316, "symmetry": "Ag", "kinetic_energy_and_motion": "S 89%"}, {"frequency_cm-1": 325, "symmetry": "Bg", "kinetic_energy_and_motion": "S 62%, V 38%; stretches V–S"}, {"frequency_cm-1": 341, "symmetry": "Ag", "kinetic_energy_and_motion": "S 84%, V 16%; stretches V–S"}, {"frequency_cm-1": 369, "symmetry": "Ag", "kinetic_energy_and_motion": "S 81%, V 19%; stretches V–S"}], "optical_modes_by_where_symmetry_allows_them": {"Raman": "6Ag + 3Bg", "infrared": "3Au + 6Bu"}}, "structure": {"cell": {"a": 12.696, "b": 3.401, "c": 6.013, "beta": 116.42}, "sites": [["V", "2a", 0, 0, 0], ["V", "4i", 0.2596, 0, 0.2921], ["S", "4i", 0.1165, 0, 0.4458], ["S", "4i", 0.3645, 0, 0.0233]], "relaxed_in": "r²SCAN", "starting_structure": "a measured one from the Crystallography Open Database"}, "ground_state": {"method": "r²SCAN", "program": "dft", "energy_above_hull_meV_per_atom": 0, "magnetic_order": "antiferromagnetic"}, "notes_on_the_results": {"notes": ["In r²SCAN the crystal has no gap, so any laser would be in resonance.", "A separate calculation of its harmonic spectrum, by frozen waves, found no imaginary mode at its own wavevectors.", "The remaining notes are on the crystal's structure and ground state.", "Its volume ends 6% larger than in the measured structure from which it began, which is beyond the usual error.", "In its magnetic order, a distortion strains the crystal by up to 1.0% and shifts atoms by up to 0.02 Å, which is averaged out in the structure that is given.", "The ground state's bands, in r²SCAN, touch or overlap only slightly, and that functional can close a real gap."]}, "run_times": {"this_property": ["r²SCAN finite-difference Γ-point phonons with their ground state (14 atoms, 432 k-points, spin-polarised): 45 min on 16 vCPUs (AMD EPYC)."]}}